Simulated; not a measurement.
{"formula": "K3Na3MnCl8", "space_group": "R-3m", "property": "magnetocrystalline anisotropy and orbital moments", "method": {"name": "r²SCAN with spin–orbit coupling, in the projected form, by second variation", "program": "dft", "known_error": "On insulators with first-row d³ or high-spin d⁵ ions in our tests, it missed the measured anisotropy by up to 0.35 meV per magnetic atom. On eight of those in the DFT code, second variation missed by up to 0.13 meV, which was half of that crystal's measured value, and gave the wrong sign for one with a tiny anisotropy. r²SCAN has no unique form for spins that can tilt. On 60 random magnets with small cells, in the DFT code but with older PAW data and coarser k-meshes, the spin–orbit part in its multicollinear form, which we trust less, differed from the projected form's by a median of 21%, and had the other sign for 6. In the projected form, second variation came within 10% of self-consistent runs for 56 of the 58 of those that had both."}, "notes": ["These values belong to the calculated collinear order, which may well not be the real one, and another order would have others.", "The anisotropy is for 0 K, and includes the dipolar energy. We haven't tested the orbital moments against measurements.", "The remaining notes are on the crystal's structure and ground state.", "In our tests on five chlorides and bromides, the gap in r²SCAN with a U was up to 1.5 eV too narrow.", "r²SCAN+U+rVV10 can choose the wrong magnetic order, or give one to a crystal that really has none."], "caution": "Some of these results are doubtful; see the notes after them.", "structure": {"cell": {"a": 8.059, "c": 21.233}, "sites": [["K", "9d", 0.5, 0, 0.5], ["Na", "9e", 0.5, 0, 0], ["Mn", "3a", 0, 0, 0], ["Cl", "6c", 0, 0, 0.2602], ["Cl", "18h", 0.1532, 0.8468, 0.0678]], "relaxed_in": "r²SCAN+U+rVV10 (U = 1.7 eV on Mn)", "starting_structure": "a calculated one from the Alexandria database"}, "values": {"anisotropy_constant_MJ_per_m3": 0.0009, "anisotropy_energy_meV_per_magnetic_atom": 0.0023, "easy_axis": "c", "direction_is_clear_of_the_known_error": false, "spin_magnetisation_T": 0.15, "orbital_moments_μB": {"spins along c": {"Mn": 0.005}, "spins along a": {"Mn": 0.004}}}, "ground_state": {"method": "r²SCAN+U+rVV10", "program": "dft", "energy_above_hull_meV_per_atom": 34, "magnetic_order": "ferromagnetic", "kind_of_order_is_decided_in_this_method": false}, "notes_on_the_results": {"notes": ["Spin–orbit coupling is added to the collinear state by second variation. In r²SCAN the spin moments within atomic spheres are Mn 4.49 μB. This calculation leaves out the U, so its moments and gap differ from the ground state's. Without spin–orbit coupling, and on a rough k-mesh, the gap is about 3.9 eV.", "The easy axis comes out as c. Spins at right angles to it, along a, cost 0.0023 meV per magnetic atom more, so K = 0.0009 MJ/m³. K is less than semilocal functionals usually miss by in an insulator, so which direction is easier isn't settled.", "In meV per magnetic atom, the energy along a less that along c is made of +0.0037 from spin–orbit coupling in second variation and −0.0014 from the dipolar fields between the atoms (without a sample's shape). Half the change in each element's spin–orbit energy is K +0.0000, Na +0.0000, Mn +0.0008, Cl +0.0028. That splits what two elements cause together equally between them, and would add up to the first part if second order were exact.", "Orbital moments are means over a site's atoms, projected on orthogonalised (Löwdin) atomic orbitals, in second variation, and positive where parallel to the atom's spin.", "The anisotropy field 2|K|/M would be 0.0159 T and the hardness 0.23, but no field, magnetic hardness or energy product is given as a value, since K's sign isn't settled.", "The dipolar part is summed over the spin density of the run without spin–orbit coupling. It leaves out each atom's field on itself, taking an atom to be all the points that lie nearest to it. With touching spheres as the atoms, it would be −0.0006 meV per magnetic atom, in place of −0.0014.", "In its projected form, r²SCAN sees the spin density only along the direction that is being tested, so a tilt of the spins away from that direction has no exchange field.", "The finest k-mesh has 216 points, with a smearing of 0.05 eV. The directions are compared by their free energies at that smearing. The PAW data and the cutoff, of 528 eV, are the defaults of the DFT code.", "The remaining notes are on the crystal's structure and ground state.", "The magnetic order is undecided, since the lowest states are too close to rank with confidence. The spins lie 8.1 Å or more apart and hardly couple, so they would be paramagnetic at all but the lowest temperatures.", "The gap depends on the order: in r²SCAN+U+rVV10 and on the same k-points, another state, with opposed spins and no net moment, has a gap that is 0.14 eV wider."]}, "run_times": {"this_property": ["r²SCAN single point (15 atoms, 3×3×3 k-mesh, spin-polarised): 11 s on 4 vCPUs (Intel Xeon).", "NumPy and SciPy, dipolar sum over the spin density: 16 s on 4 vCPUs (Intel Xeon).", "r²SCAN single point with force-theorem magnetic anisotropy, continued from the converged state (15 atoms, 3×3×3 k-mesh, 6×6×6 k-mesh for the non-self-consistent bands, spin-polarised): 88 s on 4 vCPUs (Intel Xeon).", "Together these used 7.7 vCPU-minutes."]}}